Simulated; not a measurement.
{"formula": "Ca8P5H", "space_group": "I-4", "property": "refractive index and optical absorption", "method": {"name": "r²SCAN by independent particles, moved to HSE06's gap, without excitons, local fields, phonons or spin–orbit coupling", "program": "dft", "known_error": "In our tests on 54 crystals with direct gaps over 1.2 eV, it missed the refractive index measured below the gap by 3% on average, while Abbe numbers were about a quarter too high, and absorption near the edge was often only half the measured."}, "notes": ["The onsets share the error of HSE06's gap. In our tests on 150 semiconductors to which it gave 1 to 4 eV, HSE06 missed the measured gap by 0.3 eV on average, and was up to about 1 eV too narrow in ionic ones.", "Coordinates of k are in the reciprocal axes of the conventional cell.", "The remaining notes are on the crystal's structure and ground state.", "The gap in r²SCAN is typically 20 to 30% too narrow, by our tests."], "values": {"refractive_index_at_long_wavelengths": 2.68, "electronic_permittivity": 7.2, "refractive_index_at_589_nm": 3.09, "refractive_index_at_589_nm_by_polarisation": {"across c": 3.06, "along c": 3.14}, "birefringence_at_long_wavelengths": 0.046, "birefringence_at_589_nm": 0.08, "abbe_number": null, "onset_of_direct_absorption_at_1_per_μm_eV": 2.46, "onset_above_band_gap_eV": 0.29, "onset_of_direct_absorption_at_10_per_μm_eV": 2.78, "direct_absorption_at_589_nm_per_μm": 0, "efficiency_of_an_ideal_solar_cell_0.5_μm_thick_by_direct_absorption_percent": 11.3}, "structure": {"cell": {"a": 8.661, "c": 8.74}, "sites": [["Ca", "8g", 0.0661, 0.179, 0.304], ["Ca", "8g", 0.0732, 0.3105, 0.9277], ["P", "2a", 0, 0, 0], ["P", "8g", 0.1336, 0.2497, 0.6169], ["H", "2c", 0, 0.5, 0.25]], "relaxed_in": "r²SCAN", "starting_structure": "a calculated one from the Alexandria database"}, "ground_state": {"method": "r²SCAN", "program": "dft", "energy_above_hull_meV_per_atom": 47, "magnetic_order": "none"}, "notes_on_the_results": {"notes": ["Every transition is moved up by 0.41 eV, which makes the least direct gap 2.46 eV, as in HSE06. The band gap in HSE06 is 2.17 eV, and without phonons nothing is absorbed between the two.", "The transition across r²SCAN's least direct gap, at a point near k = (0.14, 0.05, 0.27), is weak: its Kane energy 2|p|²/m is 0.12 eV, as a mean over polarisations (0.16 across c and 0.03 along c). The first transition at that point whose mean Kane energy is 1 eV or more lies 0.50 eV higher.", "The polarisations' onsets lie close together: their spread, from where one reaches 1 per μm to where all do, is 0.03 eV.", "Up to 9 eV, the mean ε₂, smoothed by 0.1 eV, has a peak of 12 at 3.6 eV.", "The mean index rises by 0.5710 from 656 to 486 nm, for an Abbe number of 3.7, which doesn't count, since the crystal absorbs at or near those wavelengths.", "Sunlight (AM1.5G) offers 11.1 mA/cm² above the band gap of 2.17 eV, of which a film 500 nm thick on a mirror, with no reflection at its front, absorbs 6.6 by direct transitions. With only the radiative loss of a perfect absorber with that gap, a film's efficiency would be 11.3%."]}, "run_times": {"this_property": ["HSE06 single point with band energies (14 atoms, 3×3×3 k-mesh, bands at 6 k-points): 15 s on 16 vCPUs (Intel Xeon).", "r²SCAN single point with independent-particle optics (14 atoms, 4×4×4 k-mesh, 154 bands, k·p interpolation between the k-points): 1.8 min on 4 vCPUs (Intel Xeon).", "r²SCAN single point with independent-particle optics (14 atoms, 4×4×4 k-mesh, 1 k-point for the optics, 65 empty bands): 41 s on 4 vCPUs (Intel Xeon).", "Together these used 14 vCPU-minutes."]}}